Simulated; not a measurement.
{"formula": "ZrMo2O8", "space_group": "Pmn2_1", "property": "relaxed structure and formation energy", "method": {"name": "r²SCAN", "program": "dft", "known_error": "On oxides and halides in our tests, it missed measured formation enthalpies by 0.07 eV per atom and volumes by 1% on average. Its competing phases and elements may have used one too. Put on one zero, their energies agreed within 0.13 meV per atom in nine of ten, but about one magnetic run in fifty ended in another state."}, "notes": ["A learned potential took the relaxation's first steps, and DFT finished it. No distortion of lower symmetry was looked for, except any that an order of spins or orbitals brings, so the crystal may be unstable against one.", "The hull is built from a list of measured and predicted phases of these elements, in the same method. Most of those were relaxed by a learned potential and then loosely by DFT, which in a few left the potential's cell as it was.", "In our tests the cohesive energies of 22 transition metals missed by 0.4 eV per atom on average, and a compound carries its elements' errors in proportion.", "A label such as Mo1 counts that element's sites, in the structure's order.", "The formation energy is relative to ω-Zr (lower in r²SCAN than its usual form), bcc Mo and O₂ molecules.", "A real form can lie above another if it is made at high pressure or temperature. DFT can also misrank two forms, as r²SCAN puts rutile above anatase, and hcp Co above bcc.", "In a wide-gap oxide of Ti, V, Nb, Ta, Mo or W, the gap in r²SCAN is typically 0 to 15% below the measured edge of absorption, by our tests."], "values": {"formation_energy_eV_per_atom": -2.527, "energy_above_hull_meV_per_atom": 8, "cohesive_energy_eV_per_atom": 6.13, "band_gap_eV": 3.62, "gap_is_direct": false, "least_direct_gap_eV": 3.77, "density_g_per_cm3": 3.42, "volume_Å3_per_atom": 18.13, "magnetic_order": "none", "dimensions_of_bonding": 3, "is_polar": true, "nearest_neighbours_Å": {"Mo–O": 1.69, "Zr–O": 2.05}, "neighbours": {"Zr": "6 O at 2.05 to 2.11 Å [ZrO₆ octahedron]", "Mo1 and Mo2": "4 O at 1.69 to 1.81 Å [MoO₄, with angles of 103 to 116°]", "O1, O3, O5 and O6": "1 Mo at 1.78 to 1.81 Å and 1 Zr at 2.05 to 2.11 Å (Mo–O–Zr 148 to 173°)", "O2 and O4": "1 Mo at 1.69 to 1.71 Å"}, "shortest_distances_of_other_pairs_Å": {"Zr–Mo": 3.72}, "lowest_mixture_of_other_formulas": [{"formula": "MoO3", "space_group": "P2_1/c", "share_of_atoms": 0.727, "formation_energy_eV_per_atom": -2.069, "structure_is_from": "the Materials Project"}, {"formula": "ZrO2", "space_group": "P2_1/c", "share_of_atoms": 0.273, "formation_energy_eV_per_atom": -3.742, "structure_is_from": "the Materials Project"}], "energy_above_that_mixture_meV_per_atom": -1}, "measured": ["Measured on Zr(MoO4)2 (phase not stated): density 3.9 g/cm³.", "Measured on ZrMo2O8 (monoclinic, C2/c): density 4.771 g/cm³ (powder, X-ray density, X-ray diffraction).", "Measured: volume 17.87 Å³/atom (diffraction)."], "structure": {"cell": {"a": 5.908, "b": 7.342, "c": 9.194}, "sites": [["Zr", "2a", 0, 0.2389, 0], ["Mo", "2a", 0, 0.078, 0.4012], ["Mo", "2a", 0, 0.5459, 0.676], ["O", "2a", 0, 0.1268, 0.2119], ["O", "2a", 0, 0.2756, 0.4991], ["O", "2a", 0, 0.3494, 0.7951], ["O", "2a", 0, 0.7238, 0.7929], ["O", "4b", 0.2433, 0.9453, 0.447], ["O", "4b", 0.2455, 0.4196, 0.0725]], "relaxed_in": "r²SCAN", "before_relaxation": {"source": "a calculated one from the Materials Project", "space_group": "Pmn2_1", "cell": {"a": 5.903, "b": 7.316, "c": 9.184}, "sites": [["Zr", "2a", 0, 0.238, 0], ["Mo", "2a", 0, 0.0803, 0.4022], ["Mo", "2a", 0, 0.5445, 0.6755], ["O", "2a", 0, 0.1273, 0.2128], ["O", "2a", 0, 0.2792, 0.499], ["O", "2a", 0, 0.3469, 0.7944], ["O", "2a", 0, 0.7217, 0.7932], ["O", "4b", 0.2433, 0.9477, 0.4486], ["O", "4b", 0.2454, 0.4193, 0.0724]]}}, "notes_on_the_results": {"notes": ["Through its 6 O, Zr shares corners with 6 Mo. Through its 4 O, each Mo shares corners with 3 Zr.", "The crystal lies 8 meV per atom above another structure of this formula, a measured one (COD 1540280) in space group C2/c. That structure has a formation energy of −2.535 eV per atom and 13.1 Å³ per atom, and is listed with 22 atoms in its primitive cell. On its own mesh of k-points, that structure's gap is 3.3 eV in r²SCAN.", "The MoO₃ in the mixture lies 28 meV per atom below a measured form, which is in space group Pnma (COD 9014987).", "The relaxed crystal is itself among the listed phases, one from the Materials Project, and the Materials Project or the COD lists a sample in its space group.", "No moments survive from a start with parallel spins.", "The band gap is indirect, from the zone-boundary point k = (0.5, 0, 0.5) to the zone-boundary point k = (0, 0.5, 0). The least direct gap lies at the zone-boundary point k = (0, 0.5, 0). Here k is in the reciprocal axes of the conventional cell."]}, "run_times": {"relaxation_and_ground_state": ["r²SCAN single point, 2 runs (22 atoms): 14 s (24 k-points, spin-polarised) and 34 s (96 k-points) on 4 vCPUs.", "r²SCAN relaxation (22 atoms, 24 k-points, 6 steps): 6 s on 16 vCPUs (AMD EPYC).", "r²SCAN single point with band energies (22 atoms, 24 k-points, bands at 58 k-points): 10 s on 16 vCPUs (AMD EPYC).", "r²SCAN single point with band energies, 2 runs (22 atoms, 24 k-points): 23 s (bands at 7 k-points) and 48 s (bands at 15 k-points) on 4 vCPUs (Intel Xeon).", "Together these used 12 vCPU-minutes."]}}